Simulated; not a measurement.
{"formula": "Ba2Bi2O5", "space_group": "P2_1/c", "property": "surface energy and band edges", "of": {"face": "(1 0 -1)", "termination": "BaO, with Bi at 0.24 Å beneath it as cut"}, "method": {"name": "r²SCAN on a slab, with HSE06 for the band edges that are marked so", "program": "dft", "known_error": "In our tests on ten faces, ionisation energies were on average 0.4 eV off in HSE06 and 0.8 in r²SCAN, and up to 1.1 and 1.7 too low (MgO), and seven faces' affinities 0.3 and 0.4 eV off on average, and up to 0.9 and 1.2; the surface energy is untested."}, "notes": ["The slab is bare and stoichiometric. A learned potential (PET-OMat) chose its cut and starting positions, from which r²SCAN relaxed it, with its middle held. A reconstruction may have been missed.", "The remaining notes are on the crystal's structure and ground state.", "With spin–orbit coupling a gap in r²SCAN is usually too narrow, so it needn't be nearer the real one than the gap without."], "caution": "Some of these results are doubtful; see the notes after them.", "structure": {"cell": {"a": 7.415, "b": 7.545, "c": 6.166, "beta": 100.36}, "sites": [["Ba", "4e", 0.3662, 0.0758, 0.2245], ["Bi", "4e", 0.1295, 0.6199, 0.2298], ["O", "2a", 0, 0, 0], ["O", "4e", 0.3091, 0.7316, 0.961], ["O", "4e", 0.3139, 0.0875, 0.7569]], "relaxed_in": "r²SCAN", "starting_structure": "a calculated one from the Materials Project", "slab": {"atoms": 54, "thickness_A": 15.4, "surface_cell": {"a": 7.54, "b": 8.75, "gamma": 90.0}}}, "values": {"surface_energy_J_per_m2": 0.53, "ionisation_energy_eV": 4.09, "electron_affinity_eV": 1.76, "ionisation_energy_hse06_eV": 4.5, "electron_affinity_hse06_eV": 1.56, "gap_at_face_eV": 2.33, "tensile_surface_stress_averaged_over_directions_N_per_m": 0.1, "outer_atoms_move_out_from_slab_middle_A": {"Ba": -0.17, "O": -0.3}}, "ground_state": {"method": "r²SCAN", "program": "dft", "energy_above_hull_meV_per_atom": 0, "magnetic_order": "none"}, "notes_on_the_results": {"notes": ["The surface stress isn't converged with thickness: a thinner slab gives -0.1 N/m.", "The cut breaks 12.1 Ba–O (2.66 to 3.19 Å) and 6.1 Bi–O (2.26 to 2.45 Å) bonds per nm², besides 3.0 Ba–O (3.38 Å) contacts, for the two new faces together.", "The values leave out spin–orbit coupling, which takes the crystal's gap from 2.33 to 2.21 eV, and can move both band edges.", "The remaining notes are on the crystal's structure and ground state.", "Without spin–orbit coupling, a wide gap in r²SCAN of an oxide of Bi is typically within about 10% of the measured edge of absorption."]}, "run_times": {"this_property": ["The learned potential PET-OMat, screening and relaxations of candidate slabs, 3 runs (at most 128 atoms): from 67 s (1 face) to 6.5 min (14 faces) on 16 vCPUs, summing to 8.9 min.", "r²SCAN relaxation in a fixed cell, 6 runs (cell with vacuum): from 2.1 min (54 atoms, 9 k-points, 6 steps) to 10 min (90 atoms, 6 k-points, 8 steps) on 16 vCPUs, summing to 25 min.", "r²SCAN single point, 7 runs (cell with vacuum): from 19 s (36 atoms, 12 k-points) to 63 s (90 atoms, 9 k-points) on 16 vCPUs, summing to 4.3 min.", "r²SCAN single point, 5 runs: from 7 s (18 atoms, 45 k-points) to 25 s (36 atoms, 4 k-points, cell with vacuum) on 4 vCPUs (AMD EPYC), summing to 70 s.", "r²SCAN single point with band energies, 3 runs (cell with vacuum): from 1.7 min (54 atoms, 9 k-points, bands at 16 k-points) to 3.1 min (90 atoms, 9 k-points, bands at 17 k-points) on 16 vCPUs, summing to 7.8 min.", "r²SCAN single point with band energies, 2 runs (18 atoms, bands at 1 k-point): 7 s (24 k-points) and 8 s (36 k-points) on 4 vCPUs (AMD EPYC).", "HSE06 single point with band energies (18 atoms, 36 k-points, bands at 2 k-points): 1.9 min on 16 vCPUs (Intel Xeon).", "HSE06 single point, 3 runs (4 k-points, cell with vacuum): from 5.9 min (36 atoms) to 47 min (54 atoms) on 16 vCPUs (AMD EPYC), summing to 68 min.", "Together these used 31 vCPU-hours.", "These runs were for 3 cuts of its faces together."]}}